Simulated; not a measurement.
{"formula": "RbFeMo2O8", "space_group": "P-3m1", "property": "the electronic and static permittivities, Born charges and optical vibrations at Γ", "method": {"name": "the dielectric response, starting from the crystal as relaxed in revPBE", "program": "our DFT code", "run_in": "revPBE", "as_run": ["Our DFT code calculated the response to a field and the vibrations at Γ by perturbation theory in revPBE, for the relaxed crystal, in its magnetic order and averaged over that order's domains."], "by_quantity": ["birefringence: revPBE, of the electrons alone, at long wavelengths; in size", "refractive index: revPBE, of the electrons alone, at long wavelengths"], "in_general": "Perturbation theory gives the electronic permittivity and, except in most magnets, the Born charges. Where it can't take the ground state's functional, another stands in. Harmonic vibrations give the ions' part. Against measurements, r²SCAN's electronic permittivity was typically 5% off (HSE06's 2%), at worst 31% high or 66% low, and the top frequency 3%. Across 120 crystals, r²SCAN's static permittivity was typically 4% off below 20, and 21% above. Our DFT code gives the electrons' response and force constants. A repeat uses VASP. Our own scripts take slopes where runs give only forces or Berry phases, impose symmetry and sum rules, find the modes, and apply Gonze and Lee's formulas.", "caveats": ["In our tests r²SCAN's ε∞ was 7% above measurement in GaAs, but 29% in Cu₂O, whose band edge has d states."]}, "notes": ["Our DFT code calculated the response to a field and the vibrations at Γ by perturbation theory in revPBE, for the relaxed crystal, in its magnetic order and averaged over that order's domains."], "caution": "Some of these results are doubtful; see the notes after them.", "values": {"electronic_permittivity": 3.83, "static_permittivity": 15.2, "refractive_index": 1.958, "birefringence": 0.3, "lowest_optical_vibration_at_Γ_in_cm⁻¹": -14, "highest_vibration_at_Γ_without_the_longitudinal_shift_in_cm⁻¹": 920, "highest_vibration_at_Γ_with_the_longitudinal_shift_in_cm⁻¹": 922}, "structure": {"cell": {"a": 5.794, "c": 8.322}, "sites": [["Rb", "1a", 0, 0, 0], ["Fe", "1b", 0, 0, 0.5], ["Mo", "2d", "1/3", "2/3", 0.2899], ["O", "2d", "1/3", "2/3", 0.0808], ["O", "6i", 0.1631, 0.8369, 0.3561]], "relaxed_in": "revPBE", "starting_structure": "a calculated one from the Materials Project"}, "notes_on_the_results": {"notes": ["Electronic permittivity ε∞, with the ions held: 4.22 in the plane of a and b and 3.07 along c, with a mean of 3.83. Well below the gap and above the vibrations, the mean gives a refractive index of 1.958, and the birefringence is 0.300, with the lower index for a field along c. In revPBE, whose gaps are usually too narrow, the least direct gap is only 1.31 eV, so the index and the figures that follow from it may be too large. In our tests r²SCAN's ε∞ was 7% above measurement in GaAs, but 29% in Cu₂O, whose band edge has d states.", "Born charges in e, as means over directions: Rb +1.31 (principal values +1.19, +1.19 and +1.55), Fe +5.55 (principal values +3.62, +6.51 and +6.51), Mo +4.33 (principal values +3.35, +4.82 and +4.82), O1 −1.29 (principal values −2.71, −0.58 and −0.58), O2 −2.16 (principal values −5.07, −0.78 and −0.62).", "Static permittivity, with the ions free and the cell held: 17.9 in the plane of a and b and 9.78 along c, with a mean of 15.2. Of the 11.3 that the ions add to the mean, 6.11 comes from the vibration at 176 cm⁻¹ (kinetic energy 78% Fe and 18% O), 1.78 from that at 48 cm⁻¹ (81% Rb) and 1.10 from that at 734 cm⁻¹ (77% O and 22% Mo). No mean frequency of the polar vibrations is given, since the lowest vibration came out imaginary.", "Optical vibrations at Γ, without the longitudinal shift, run from 14i to 920 cm⁻¹, and number 33. The lowest one's kinetic energy is 80% O and 20% Mo, and the highest one's 95% O. With the field that a long polar wave brings, the highest frequency in any direction is 922 cm⁻¹, and that vibration's kinetic energy is 88% O and 12% Mo.", "The lowest frequency is too near zero to tell whether the crystal would distort, since for such a vibration a real one under 29 cm⁻¹ can't be told from an imaginary one.", "By site, the lowest vibration's kinetic energy is 73% O2 and 20% Mo."], "on_the_method": {"caveats": ["In revPBE, whose gaps are usually too narrow, the least direct gap is only 1.31 eV, so the index and the figures that follow from it may be too large.", "No mean frequency of the polar vibrations is given, since the lowest vibration came out imaginary.", "The lowest frequency is too near zero to tell whether the crystal would distort, since for such a vibration a real one under 29 cm⁻¹ can't be told from an imaginary one."]}}, "run_times": {"this_calculation": ["Our DFT code, revPBE DFPT Γ-point phonons, permittivity and Born charges with their ground state (24 atoms, 48 k-points, 48-point k-mesh for the field's response in a reduced basis, spin-polarised): 52 min on 16 vCPUs (AMD EPYC)."]}}